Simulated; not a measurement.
{"formula": "MgPt9Sn2", "space_group": "P4/mmm", "property": "electric field gradients and quadrupole couplings", "method": {"name": "r²SCAN", "program": "dft", "known_error": "These runs use's own PAW data, which differ from the ground state's."}, "notes": ["The gradients are for atoms at rest. Vzz is the tensor's principal value of largest size. A coupling is the size of eQVzz/h, for the isotope's tabulated quadrupole moment Q (Stone, IAEA, INDC(NDS)-0833, 2021). A site's number counts its element's sites in the structure's order.", "Spin–orbit coupling is left out, which can move the gradients at and beside Pt and Sn. In our tests it moved some heavy elements' by next to nothing, and Bi's in Bi₂Se₃ by over half."], "caution": "Some of these results are doubtful; see the notes after them.", "values": {"sites": {"Mg": {"Vzz_1e21_V_per_m2": -0.06, "asymmetry": 0.0, "isotope": "25Mg", "quadrupole_coupling_size_MHz": 0.305, "highest_NQR_line_MHz": 0.091}, "Pt1": {"Vzz_1e21_V_per_m2": -5.39, "asymmetry": 0.0, "Vzz_axis": "along c"}, "Pt2": {"Vzz_1e21_V_per_m2": -15.5, "asymmetry": 0.06, "Vzz_axis": "at right angles to c"}, "Pt3": {"Vzz_1e21_V_per_m2": -15.3, "asymmetry": 0.0, "Vzz_axis": "along c"}, "Pt4": {"Vzz_1e21_V_per_m2": -10.2, "asymmetry": 0.02, "Vzz_axis": "at right angles to c"}, "Sn": {"Vzz_1e21_V_per_m2": 1.09, "asymmetry": 0.0}}}, "structure": {"cell": {"a": 3.989, "c": 11.994}, "sites": [["Mg", "1a", 0, 0, 0], ["Pt", "1c", 0.5, 0.5, 0], ["Pt", "2e", 0, 0.5, 0.5], ["Pt", "2h", 0.5, 0.5, 0.3321], ["Pt", "4i", 0, 0.5, 0.1609], ["Sn", "2g", 0, 0, 0.3274]], "relaxed_in": "r²SCAN", "starting_structure": "a calculated one from the Alexandria database"}, "ground_state": {"method": "r²SCAN", "program": "dft", "energy_above_hull_meV_per_atom": 0, "magnetic_order": "none"}, "notes_on_the_results": {"notes": ["At Pt1, a coarser mesh of k-points changes the gradient by 6%.", "By Löwdin's projections in the DFT code, Pt2's d orbitals hold 9.05 electrons, and dxy + dx²−y² − (dxz + dyz)/2 − dz² is +0.03, with z along the axis of Vzz; Pt3's d orbitals hold 9.06 electrons, and dxy + dx²−y² − (dxz + dyz)/2 − dz² is +0.02, with z along the axis of Vzz; Pt4's d orbitals hold 9.07 electrons, and dxy + dx²−y² − (dxz + dyz)/2 − dz² is +0.10, with z along the axis of Vzz. These counts move charge from anions to cations, so they compare only between sites with like neighbours, and to about 0.03 electron. A positive imbalance makes Vzz more positive, but uneven p orbitals, which aren't counted, often outweigh it.", "The gradient at Pt1, Pt2, Pt3 and Pt4 is what is left of large parts that cancel.", "At Mg and Sn, a coarser mesh of k-points may change the gradient by up to a quarter, or by 0.04 × 10²¹ V/m² where it is small.", "We haven't compared a gradient at Pt1, Pt2, Pt3 and Pt4 with measurement, so the known error doesn't cover it."]}, "run_times": {"this_property": ["r²SCAN single point with electric field gradients (12 atoms, 968 k-points): 33 s on 4 vCPUs (Intel Xeon).", "r²SCAN single point with electric field gradients on a coarser k-mesh as a check (12 atoms, 486 k-points): 66 s on 4 vCPUs (Intel Xeon).", "r²SCAN single point (12 atoms, 486 k-points): 33 s on 4 vCPUs (AMD EPYC).", "Together these used 8.8 vCPU-minutes."]}}